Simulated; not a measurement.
{"formula": "Au2O3", "space_group": "Fdd2", "property": "Seebeck coefficient against doping and temperature", "of": {"carriers": "electrons"}, "method": {"name": "Boltzmann equation at a constant relaxation time, on r²SCAN's bands with spin–orbit coupling", "program": "The DFT code and BoltzTraP2 26.3.1"}, "notes": ["BoltzTraP2 interpolated the bands from 232 k-points that symmetry leaves distinct, and misses further points near the edges by about 1 meV.", "Each mass is that of one parabolic band with as many electrons and the same conductivity or Seebeck coefficient. Those are of the electrons alone, and count the undoped crystal's own among them.", "The values without an axis are for grains of all orientations side by side.", "While one sign of carrier conducts, the coefficient depends on how the relaxation time changes with energy, and not on its length. The second set of values has scattering in proportion to the density of states, which in doped crystals missed measurements by more, nearly always falling short, and sometimes had the wrong sign.", "The highest power factor is sought among the dopings of 10¹⁷ to 10²¹ per cm³ that give the coefficient the carriers' own sign, and leave the Fermi level within 0.5 eV of the gap.", "Doping only moves the Fermi level in the static crystal's bands, which is crude at 10²¹ per cm³. Phonon drag and polarons are left out, and whether the crystal can be so doped or so heated isn't calculated.", "The remaining notes are on the crystal's structure and ground state.", "In our tests on compounds of Rh, Ir, Pd, Pt or Au with oxygen or a halogen, the gap in r²SCAN was typically 30 to 50% narrower than HSE06's, which may itself be too wide."], "caution": "Some of these results are doubtful; see the notes after them.", "values": {"net_doping_per_cm3": [1e+18, 1e+19, 1e+20, 1e+21], "seebeck_coefficient_microvolt_per_K": {"300 K": [-567, -370, -191, -69], "600 K": [-680, -483, -290, -124], "900 K": [-704, -540, -345, -162]}, "seebeck_coefficient_with_scattering_by_density_of_states_microvolt_per_K": {"300 K": [-490, -294, -117, -17], "600 K": [-594, -397, -206, -54], "900 K": [-645, -460, -265, -92]}, "seebeck_coefficient_by_axis_microvolt_per_K": {"a": {"300 K": [-571, -375, -196, -72], "600 K": [-686, -488, -295, -127], "900 K": [-710, -543, -347, -162]}, "b": {"300 K": [-553, -356, -175, -63], "600 K": [-665, -467, -275, -118], "900 K": [-682, -534, -339, -164]}, "c": {"300 K": [-576, -380, -200, -71], "600 K": [-688, -490, -296, -126], "900 K": [-716, -542, -346, -159]}}, "conductivity_over_relaxation_time_1e18_per_ohm_m_s": {"300 K": [0.027, 0.27, 2.6, 21], "600 K": [0.022, 0.22, 2.2, 18], "900 K": [0.019, 0.18, 1.8, 15]}, "conductivity_over_relaxation_time_by_axis_1e18_per_ohm_m_s": {"a": {"300 K": [0.031, 0.3, 3.0, 25], "600 K": [0.026, 0.26, 2.6, 22], "900 K": [0.023, 0.21, 2.1, 18]}, "b": {"300 K": [0.026, 0.26, 2.4, 16], "600 K": [0.019, 0.19, 1.8, 13], "900 K": [0.016, 0.14, 1.4, 11]}, "c": {"300 K": [0.025, 0.25, 2.5, 21], "600 K": [0.022, 0.22, 2.2, 18], "900 K": [0.019, 0.18, 1.8, 15]}}, "undoped_seebeck_coefficient_microvolt_per_K": {"900 K": -471}, "undoped_seebeck_coefficient_with_scattering_by_density_of_states_microvolt_per_K": {"900 K": -656}, "undoped_seebeck_coefficient_by_axis_microvolt_per_K": {"a": {"900 K": -501}, "b": {"900 K": -311}, "c": {"900 K": -585}}, "undoped_conductivity_over_relaxation_time_1e18_per_ohm_m_s": {"900 K": 0.006}, "undoped_conductivity_over_relaxation_time_by_axis_1e18_per_ohm_m_s": {"a": {"900 K": 0.0071}, "b": {"900 K": 0.0054}, "c": {"900 K": 0.0056}}, "undoped_carriers_of_each_sign_per_cm3": {"900 K": 2.6e+17}, "fermi_level_above_the_conduction_band_bottom_eV": {"300 K": [-0.1, -0.04, 0.03, 0.16], "600 K": [-0.27, -0.15, -0.03, 0.13], "900 K": [-0.47, -0.3, -0.11, 0.09]}, "conductivity_mass_in_electron_masses": {"300 K": [1.0, 1.0, 1.1, 1.4], "600 K": [1.3, 1.3, 1.3, 1.6], "900 K": [1.6, 1.6, 1.6, 1.9]}, "seebeck_mass_in_electron_masses": {"300 K": [1.8, 1.8, 1.9, 2.4], "600 K": [2.1, 2.1, 2.2, 2.4], "900 K": [2.2, 2.2, 2.2, 2.3]}, "highest_power_factor_over_relaxation_time_1e10_W_per_m_K2_s": {"300 K": 11, "600 K": 29, "900 K": 39}, "doping_at_that_power_factor_per_cm3": {"300 K": 4e+20, "600 K": 7e+20, "900 K": 9e+20}, "seebeck_coefficient_at_that_power_factor_microvolt_per_K": {"300 K": -112, "600 K": -151, "900 K": -173}, "gap_of_these_bands_eV": 1.27}, "structure": {"cell": {"a": 10.539, "b": 12.871, "c": 3.907}, "sites": [["Au", "16b", 0.1168, 0.2045, 0], ["O", "8a", 0, 0, 0.0648], ["O", "16b", 0.0188, 0.3321, 0.1348]], "relaxed_in": "r²SCAN", "starting_structure": "a measured one from the Crystallography Open Database"}, "ground_state": {"method": "r²SCAN", "program": "dft", "energy_above_hull_meV_per_atom": 0, "magnetic_order": "none"}, "notes_on_the_results": {"notes": ["The undoped crystal's own electrons and holes change the coefficient by 10 μV/K or more up to 10¹⁸ per cm³ at 900 K, and the second set's often at heavier doping and lower temperature too. Those values hang on the gap, and on giving electrons and holes the same relaxation time. r²SCAN usually makes a gap too narrow. HSE06 gives these bands a gap of 2.47 eV.", "The bands have a gap of 1.27 eV, against a gap of 1.30 eV without spin–orbit coupling.", "Within 0.3 eV of their bottom, the conduction bands have minima at a point near k = (0.99, 0.64, 0.27) (4 valleys, with one spin) and at a point near k = (1, 0.67, 0.24) (2 valleys, with one spin, 0.08 eV higher). Here k is in the reciprocal axes of the conventional cell. Valleys with a barrier of under 15 meV between them count as one. Where the coupling parts the spins, a valley that is named for a point may lie beside it.", "The undoped values hang on the gap, and the coefficient above all on the assumption that electrons and holes have the same relaxation time. At 300 and 600 K the gap is too wide for the sums to give them."], "on_the_method": {"known_error": "In our only tests with gaps over 1 eV in r²SCAN, on three oxides and TiCoSb, whose gaps reach 2.2 eV, it fell short of all 14 measured coefficients, typically by a third."}}, "run_times": {"this_property": ["r²SCAN+SOC single point with band energies, 2 runs (10 atoms, 81 k-points): 18 s (bands at 72 k-points) and 31 s (bands at 196 k-points) on 16 vCPUs (AMD EPYC).", "r²SCAN+SOC single point with band energies (10 atoms, 81 k-points, bands at 4 k-points): 24 s on 4 vCPUs (AMD EPYC).", "BoltzTraP2, band interpolation and Boltzmann transport (10 atoms, 18 bands, 232 irreducible k-points): 9 s on 4 vCPUs (AMD EPYC).", "BoltzTraP2, band interpolation and search for valleys (10 atoms, 18 bands, 232 irreducible k-points): 6 s on 4 vCPUs (AMD EPYC).", "Together these used 16 vCPU-minutes."]}}